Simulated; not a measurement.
{"formula": "TlInP2Se6", "space_group": "P-1", "property": "band gap under pressure", "method": {"name": "r²SCAN+rVV10, from cells of slightly less and more volume with the shape and atoms relaxed, at 0 K", "program": "dft", "known_error": "In our tests of r²SCAN on nine mostly stiff crystals without moments, the gap's dE/d ln V was on average 1.0 eV from the measured one and its dE/dP 7 meV per GPa, though a soft crystal's error per GPa can be many times that."}, "notes": ["The slopes leave out spin–orbit coupling, which can change them.", "The remaining notes are on the crystal's structure and ground state.", "The gap in r²SCAN+rVV10 is typically 20 to 30% too narrow, by our tests."], "caution": "Some of these results are doubtful; see the notes after them.", "values": {"gap_slope_with_pressure_meV_per_GPa": null, "gap_slope_with_log_volume_eV": null, "least_direct_gap_slope_with_log_volume_eV": 0.86, "hydrostatic_bulk_modulus_GPa": 20.4}, "structure": {"cell": {"a": 6.47, "b": 7.585, "c": 12.169, "alpha": 100.61, "beta": 93.65, "gamma": 113.3}, "sites": [["Tl", "2i", 0.185, 0.3244, 0.0385], ["In", "2i", 0.293, 0.0689, 0.5919], ["P", "2i", 0.0689, 0.6562, 0.2958], ["P", "2i", 0.1996, 0.9485, 0.2458], ["Se", "2i", 0.0545, 0.2848, 0.5383], ["Se", "2i", 0.0944, 0.9788, 0.7758], ["Se", "2i", 0.2003, 0.5556, 0.8321], ["Se", "2i", 0.3292, 0.9146, 0.0897], ["Se", "2i", 0.3585, 0.5775, 0.3152], ["Se", "2i", 0.4685, 0.1587, 0.3898]], "relaxed_in": "r²SCAN+rVV10", "starting_structure": "a measured one from the Crystallography Open Database"}, "ground_state": {"method": "r²SCAN+rVV10", "program": "dft", "energy_above_hull_meV_per_atom": 0, "band_gap_eV": 1.77, "band_gap_with_spin_orbit_eV": 1.74, "magnetic_order": "none"}, "notes_on_the_results": {"notes": ["With 2% less and more volume (steps of 0.02 in ln V), and the shape and atoms relaxed, the pressure changes by +0.44 and −0.37 GPa, which is a bulk modulus of 20.4 GPa. Each 1% of volume changes a by 0.20%, b by 0.51% and c by 0.18%, and the angles too.", "The r²SCAN+rVV10 gap changes by −26 meV when squeezed and by +6 meV when stretched. Those make no single slope. The squeezed side alone gives a dE/d ln V of 1.28 eV and the stretched side 0.32, and neither counts as a result.", "The least direct gap changes by −16 meV when squeezed and by +18 meV when stretched, so its dE/d ln V is 0.86 eV and its dE/dP is −41.9 meV per GPa.", "A slope of under 1 eV in the volume is within the method's error, so even its sign is unsure."]}, "run_times": {"this_property": ["r²SCAN+rVV10 relaxation in a fixed cell, 11 runs (20 atoms, 90 k-points): from 47 s (3 steps) to 90 s (6 steps) on 16 vCPUs (AMD EPYC), summing to 12 min.", "r²SCAN+rVV10 single point with band energies, 3 runs (20 atoms, 18 k-points, bands at 41 k-points): 15 to 17 s each on 16 vCPUs (AMD EPYC), summing to 49 s.", "Together these used 3.5 vCPU-hours."]}}